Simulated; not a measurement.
{"formula": "Ag2MoI4O14", "space_group": "C2/c", "property": "relaxed structure and ground state", "method": {"name": "PBEsol", "program": "VASP 6.6.1", "in_general": "The crystal is relaxed with density functional theory in VASP, a plane-wave PAW code, using PBEsol, a GGA functional, with spin. DFT starts from a learned potential's guess (PET-MAD or PET-OMat) where that lies near the starting structure, and from the starting structure too where the guess goes far. A few collinear magnetic orders are tried wherever a moment survives, and the relaxation keeps the starting symmetry unless such an order lowers it. All this is at 0 K, for perfectly ordered crystals, without zero-point energy, spin–orbit coupling, a Hubbard U or long-range dispersion forces. VASP gives the energies, forces and stresses, and our own optimiser moves the atoms and the cell, with the stress corrected for the finite cutoff."}, "structure": {"cell": {"a": 12.21, "b": 5.664, "c": 17.325, "beta": 98.69}, "sites": [["Ag", "8f", 0.1711, -0.0023, 0.4617], ["Mo", "4e", 0, 0.9249, 0.25], ["I", "8f", 0.0462, 0.4253, 0.5898], ["I", "8f", 0.2154, 0.5113, 0.8262], ["O", "8f", 0.015, 0.1533, 0.8591], ["O", "8f", 0.0497, 0.3062, 0.9977], ["O", "8f", 0.1136, 0.1123, 0.2534], ["O", "8f", 0.1173, 0.3694, 0.7462], ["O", "8f", 0.1157, 0.384, 0.3886], ["O", "8f", 0.1678, 0.2554, 0.568], ["O", "8f", 0.2346, 0.2505, 0.1188]], "relaxed_in": "PBEsol", "starting_structure": "a measured one from the Crystallography Open Database", "before_relaxation": {"space_group": "C2/c", "cell": {"a": 12.629, "b": 5.703, "c": 17.521, "beta": 99.78}, "sites": [["Ag", "8f", 0.1768, 0.0036, 0.461], ["Mo", "4e", 0, 0.9341, 0.25], ["I", "8f", 0.0413, 0.3962, 0.5886], ["I", "8f", 0.213, 0.4908, 0.8254], ["O", "8f", 0.0134, 0.1367, 0.8604], ["O", "8f", 0.0485, 0.3008, 0.9992], ["O", "8f", 0.1087, 0.1181, 0.2569], ["O", "8f", 0.1119, 0.3606, 0.7482], ["O", "8f", 0.127, 0.4086, 0.3911], ["O", "8f", 0.1612, 0.2468, 0.571], ["O", "8f", 0.2321, 0.2707, 0.1258]]}}, "values": {"volume_Å3_per_atom": 14.1, "density_g_per_cm3": 5.85, "formation_energy_eV_per_atom": -0.654, "band_gap_eV": 1.56, "least_direct_gap_eV": 1.75, "magnetic_order": "none"}, "measured": ["Measured at an unlisted temperature: a = 12.629 Å, b = 5.703 Å, c = 17.521 Å and β = 99.78° (Sun et al., Dalton Transactions, 2009; COD 7024506). The relaxed volume is 4.8% smaller. In the measured cell, the relaxed fractional coordinates put every atom within 0.20 Å of its measured place. One I atom's 3 nearest O in the measured crystal lie at a mean of 1.85 Å, and in the relaxed one the same atoms lie at a mean of 1.91 Å. Either the calculation or the measurement may be at fault, since published coordinates are often much less sure than the cell."], "notes_on_the_results": {"notes": ["Relaxed Ag₂MoI₄O₁₄: space group C2/c, 42 atoms in the primitive cell, 14.10 Å³ per atom, 5.85 g/cm³", "Neighbours: Ag has 6 O at 2.35 to 2.57 Å [distorted AgO₆ trigonal prism; 1 more O at 3.06 Å]. Mo has 6 O (2 at 1.74, 2 at 1.92 and 2 at 2.20 Å) [MoO₆ octahedron, uneven bonds, angles 76 to 105°]. I1 has 5 O at 1.86 to 2.33 Å. I2 has 3 O (1 at 1.82, 1 at 1.84 and 1 at 1.87 Å) [IO₃ trigonal pyramid]. O1 has 1 Mo at 1.92 Å, 1 I at 1.98 Å (Mo–O–I 129°) and 1 Ag at 2.55 Å. O2 and O5 have 2 I (1 at 1.84 to 1.89 and 1 at 2.21 to 2.33 Å) and 1 Ag at 2.41 to 2.57 Å. O3 has 1 Mo at 1.74 Å. O4 has 1 I at 1.87 Å and 1 Mo at 2.20 Å (I–O–Mo 130°). O6 has 1 I at 1.86 Å and 2 Ag at 2.35 and 2.53 Å. O7 has 1 I at 1.82 Å and 1 Ag at 2.39 Å (I–O–Ag 129°). The shortest Ag–Ag distance is 3.55 Å and Ag–Mo 3.96 Å.", "Formation energy: −0.654 eV per atom, from fcc Ag (space group Fm-3m), bcc Mo (space group Im-3m), solid I₂ (space group Cmce) and O₂ molecules.", "Magnetism: no moments survive from a start with parallel spins.", "Band gap (PBEsol): 1.56 eV, indirect, from the zone-boundary point k = (1, 0, 0) to Γ. The least direct gap is 1.75 eV, at a point near k = (0.67, 0, −0.02). Here k is in the reciprocal axes of the conventional cell."]}, "run_times": {"this_calculation": ["The learned potential PET-MAD, first guess at the structure, which DFT may not use (42 atoms): 20 s on 4 vCPUs (AMD EPYC).", "VASP, PBEsol single point, 2 runs (42 atoms): 3.4 min (12 k-points, spin-polarised, light settings) and 8.7 min (48 k-points) on 32 vCPUs.", "The learned potential PET-OMat, finite-difference Hessian to precondition DFT's relaxation (42 atoms): 14 s on 4 vCPUs (Intel Xeon).", "VASP, PBEsol relaxation (42 atoms, 12 k-points, 9 steps): 19 min on 32 vCPUs (AMD EPYC).", "VASP, PBEsol single point with band energies (42 atoms, 15 k-points, bands at 113 k-points): 16 min on 32 vCPUs (AMD EPYC).", "Together these used 25 vCPU-hours."]}}